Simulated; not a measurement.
{"material": "CuAu(101) on MgO(110) (rock salt structure)", "family": "metal films on oxides and halides", "design": {"metal": "CuAu(101)", "substrate": "MgO(110)"}, "interface": "CuAu(101) on MgO(110) (rock salt structure)", "metal_structure": "L1₀", "model": "A clean film on a clean face, at 0 K. It is strained to a common cell with at least six of its atoms to a layer, and never to a smaller one or a multiple of that, even where the two lattices match, so it usually meets the face at many different sites. The work of adhesion is the work to part them, or twice the metal's surface energy if that is less. The contact angle follows from it by the Young–Dupré equation.", "method": "r²SCAN+rVV10 with PAW at 450 eV, in the DFT code. The learned potential PET-MAD searched for the face's reconstruction and the film's placing, and DFT relaxed the lowest that it found, with the ceramic's lower half held and the film's outer layers rigid. There is no dipole correction. Each material's crystal and surface energy, and an insulator's band edges, were calculated once beforehand, and aren't among this design's timed runs.", "check_against_measurements": {"summary": "The work of adhesion was compared with published wetting, mostly read at second hand (Harding 1970, Ogino 1973, Li 1992, Gladkikh 2015, and others). Nearly all is of liquid drops, whose works were divided by 0.78, the median ratio of the liquids' measured tensions to the calculated surface energies. On 46 pairs, changes were 0.73 J/m² off, against 0.84 for predicting none, but changes of substrate alone were no better than predicting none, and Fe, Co and Ni on silica came out about 1 J/m² too low. So the least change is supported only for a change of metal. A single contact angle, fitted to all pairs, does better, at 0.60. Pairs that reacted in the laboratory were left out, though some are allowed here, such as Ti on MgO. The angle was not scored, and the height and the barrier are unchecked. Three pairs that were found later, on Y₂O₃ and BaTiO₃, were missed by 0.4 to 0.6 J/m², and leave those figures nearly as they are. Only 16 of the listed crystals were compared, so the rest are unchecked, as are films of Sb, Bi and compounds.", "properties": {"work of adhesion": {"bar": "missed, with an error in a change of 0.73 J/m² where at most 0.45 was allowed, and 73% of signs right where 80% were needed", "least_change_taken_as_resolved": "0.8 J/m²"}}, "failed": {"a work of adhesion's change between two substrates": "an error in a change of 0.68 J/m², against a bar of 0.45 and 0.60 for predicting no change"}}, "warnings": ["The film is perfectly ordered, and none of its elements is let gather at a face. Its contact angle is only formal."], "caution": "Some of these results are doubtful; see the notes after them.", "work_of_adhesion_J_per_m2": 1.36, "work_to_part_J_per_m2": 1.36, "work_to_part_before_sides_relax_J_per_m2": 1.69, "work_to_part_by_PET_MAD_J_per_m2": 1.01, "given_back_as_sides_relax_J_per_m2": {"film": 0.26, "ceramic": 0.07}, "contact_angle_degrees": 92, "metal_surface_energy_J_per_m2": 1.41, "ceramic_surface_energy_mean_of_both_faces_J_per_m2": 2.67, "first_layer_above_highest_ceramic_atom_angstrom": 2.33, "first_layer_to_nearest_ceramic_atom": {"Au–O": {"least_angstrom": 2.49, "mean_angstrom": 2.86, "film_atoms": 6, "film_atoms_near_the_least": 2, "near_means_within_angstrom": 0.35}, "Au–Mg": {"least_angstrom": 2.77, "mean_angstrom": 2.93, "film_atoms": 6, "film_atoms_near_the_least": 4, "near_means_within_angstrom": 0.35}, "Cu–O": {"least_angstrom": 1.99, "mean_angstrom": 2.74, "film_atoms": 6, "film_atoms_near_the_least": 2, "near_means_within_angstrom": 0.35}, "Cu–Mg": {"least_angstrom": 2.68, "mean_angstrom": 2.87, "film_atoms": 6, "film_atoms_near_the_least": 6, "near_means_within_angstrom": 0.35}}, "in_the_top_angstrom_of_a_cell_of_the_bare_face": "1 O and 1 Mg", "area_angstrom2": 74.7, "film_principal_strains": [-0.017, -0.0191], "angle_as_laid_between_film_shortest_in_plane_bond_and_face_shortest_repeat_degrees": 32.2, "k_mesh": [3, 3, 1], "electron_barrier_with_HSE06_edges_eV": 3.48, "ceramic_HSE06_gap_on_its_mesh_eV": 6.61, "barrier_range_over_the_middle_atoms_eV": 0.27, "barrier_definition": "The bulk's HSE06 conduction edge, lined up on the electrostatic potential at the slab's middle atoms, less the slab's r²SCAN+rVV10 Fermi level. The range is the span of those atoms' line-ups. That span is between single sites of a thin, relaxed slab, and isn't the mean's error. In 173 test designs the innermost atoms alone moved the mean by at most about 0.25 eV.", "bulk_HSE06_and_r2SCAN_edges_seconds_on_16_CPUs": 3, "crystals": ["CuAu is indexed in P4/mmm, with a = 2.845 Å, c = 3.533 Å, as DFT relaxed it. It started from the Crystallography Open Database's entry 9004223, which PET-MAD relaxed first."], "structure_relaxed_by_PET_MAD": {"cell_angstrom": [[0.0, 8.39, 0.0], [-8.899, 0.0, 0.0], [0.0, 0.0, 27.588]], "elements": ["O", "O", "O", "O", "O", "O", "Mg", "Mg", "Mg", "Mg", "Mg", "Mg", "O", "O", "O", "O", "O", "O", "Mg", "Mg", "Mg", "Mg", "Mg", "Mg", "O", "O", "O", "O", "O", "O", "Mg", "Mg", "Mg", "Mg", "Mg", "Mg", "O", "O", "O", "O", "O", "O", "Mg", "Mg", "Mg", "Mg", "Mg", "Mg", "O", "O", "O", "O", "O", "O", "Mg", "Mg", "Mg", "Mg", "Mg", "Mg", "O", "O", "O", "O", "O", "O", "Mg", "Mg", "Mg", "Mg", "Mg", "Mg", "Cu", "Cu", "Cu", "Cu", "Cu", "Cu", "Au", "Au", "Au", "Au", "Au", "Au", "Cu", "Cu", "Cu", "Cu", "Cu", "Cu", "Au", "Au", "Au", "Au", "Au", "Au", "Cu", "Cu", "Cu", "Cu", "Cu", "Cu", "Au", "Au", "Au", "Au", "Au", "Au", "Cu", "Cu", "Cu", "Cu", "Cu", "Cu", "Au", "Au", "Au", "Au", "Au", "Au"], "positions_angstrom": [[-5.936, 2.1, 5.5], [-5.936, 6.295, 5.5], [-2.969, 2.1, 5.5], [-2.969, 6.295, 5.5], [-0.003, 2.1, 5.5], [-0.003, 6.295, 5.5], [-5.935, 8.39, 5.569], [-5.935, 4.195, 5.569], [-2.969, 8.39, 5.569], [-2.969, 4.195, 5.569], [-0.002, 8.39, 5.569], [-0.002, 4.195, 5.569], [-4.452, 0.0, 6.916], [-4.452, 4.196, 6.916], [-1.485, 0.0, 6.916], [-1.485, 4.196, 6.916], [-7.418, 0.0, 6.916], [-7.418, 4.196, 6.916], [-4.451, 2.097, 6.87], [-4.451, 6.293, 6.87], [-1.484, 2.097, 6.87], [-1.484, 6.293, 6.87], [-7.417, 2.097, 6.87], [-7.417, 6.293, 6.87], [-5.933, 2.098, 8.44], [-5.933, 6.293, 8.44], [-2.966, 2.098, 8.44], [-2.966, 6.293, 8.44], [0.0, 2.098, 8.44], [0.0, 6.293, 8.44], [-5.933, 0.0, 8.44], [-5.933, 4.195, 8.44], [-2.966, 0.0, 8.44], [-2.966, 4.195, 8.44], [0.0, 0.0, 8.44], [0.0, 4.195, 8.44], [-4.447, 0.0, 9.888], [-4.442, 4.196, 9.878], [-1.484, 0.0, 9.916], [-1.483, 4.196, 9.892], [-7.418, 0.0, 9.887], [-7.423, 4.196, 9.877], [-4.446, 2.098, 9.892], [-4.446, 6.292, 9.892], [-1.482, 2.089, 9.902], [-1.482, 6.3, 9.902], [-7.419, 2.098, 9.892], [-7.419, 6.292, 9.892], [-5.932, 2.103, 11.392], [-5.933, 6.288, 11.392], [-2.962, 2.084, 11.425], [-2.963, 6.308, 11.424], [-0.006, 2.084, 11.426], [-0.006, 6.307, 11.425], [-5.933, 8.39, 11.39], [-5.935, 4.194, 11.408], [-2.975, 8.39, 11.475], [-2.956, 4.195, 11.432], [0.01, 8.39, 11.475], [-0.011, 4.195, 11.434], [-4.507, -0.0, 12.808], [-4.453, 4.194, 12.749], [-1.48, -0.001, 12.888], [-1.485, 4.198, 12.814], [-7.36, -0.0, 12.802], [-7.417, 4.194, 12.749], [-4.458, 2.146, 12.806], [-4.458, 6.242, 12.807], [-1.487, 2.134, 12.839], [-1.488, 6.26, 12.838], [-7.407, 2.146, 12.809], [-7.407, 6.242, 12.809], [-10.366, 13.906, 15.425], [-14.812, 14.086, 15.345], [-10.368, 11.235, 15.434], [-14.811, 11.076, 15.347], [-10.356, 8.391, 14.924], [-14.818, 8.381, 14.396], [-12.646, 12.576, 15.24], [-16.961, 12.576, 15.263], [-12.557, 9.779, 15.358], [-17.045, 9.777, 15.366], [-12.548, 15.372, 15.36], [-17.052, 15.375, 15.366], [-12.385, 13.941, 17.573], [-16.835, 13.964, 17.583], [-12.385, 11.212, 17.571], [-16.835, 11.19, 17.582], [-12.398, 8.382, 17.632], [-16.836, 8.38, 17.638], [-10.14, 12.577, 17.676], [-14.616, 12.577, 17.588], [-10.171, 9.747, 17.568], [-14.611, 9.754, 17.578], [-10.173, 15.403, 17.562], [-14.609, 15.399, 17.58], [-9.919, 13.975, 19.872], [-14.368, 13.975, 19.872], [-9.919, 11.179, 19.872], [-14.368, 11.179, 19.872], [-9.919, 8.382, 19.872], [-14.368, 8.382, 19.872], [-12.143, 12.577, 19.872], [-16.593, 12.577, 19.872], [-12.143, 9.78, 19.872], [-16.593, 9.78, 19.872], [-12.143, 15.374, 19.872], [-16.593, 15.374, 19.872], [-11.669, 13.975, 22.088], [-16.119, 13.975, 22.088], [-11.669, 11.179, 22.088], [-16.119, 11.179, 22.088], [-11.669, 8.382, 22.088], [-16.119, 8.382, 22.088], [-9.444, 12.577, 22.088], [-13.894, 12.577, 22.088], [-9.444, 9.78, 22.088], [-13.894, 9.78, 22.088], [-9.444, 15.374, 22.088], [-13.894, 15.374, 22.088]]}, "structure_relaxed_by_DFT": {"cell_angstrom": [[0.0, 8.39, 0.0], [-8.899, 0.0, 0.0], [0.0, 0.0, 27.588]], "elements": ["O", "O", "O", "O", "O", "O", "Mg", "Mg", "Mg", "Mg", "Mg", "Mg", "O", "O", "O", "O", "O", "O", "Mg", "Mg", "Mg", "Mg", "Mg", "Mg", "O", "O", "O", "O", "O", "O", "Mg", "Mg", "Mg", "Mg", "Mg", "Mg", "O", "O", "O", "O", "O", "O", "Mg", "Mg", "Mg", "Mg", "Mg", "Mg", "O", "O", "O", "O", "O", "O", "Mg", "Mg", "Mg", "Mg", "Mg", "Mg", "O", "O", "O", "O", "O", "O", "Mg", "Mg", "Mg", "Mg", "Mg", "Mg", "Cu", "Cu", "Cu", "Cu", "Cu", "Cu", "Au", "Au", "Au", "Au", "Au", "Au", "Cu", "Cu", "Cu", "Cu", "Cu", "Cu", "Au", "Au", "Au", "Au", "Au", "Au", "Cu", "Cu", "Cu", "Cu", "Cu", "Cu", "Au", "Au", "Au", "Au", "Au", "Au", "Cu", "Cu", "Cu", "Cu", "Cu", "Cu", "Au", "Au", "Au", "Au", "Au", "Au"], "positions_angstrom": [[-5.936, 2.1, 5.5], [-5.936, 6.295, 5.5], [-2.969, 2.1, 5.5], [-2.969, 6.295, 5.5], [-0.003, 2.1, 5.5], [-0.003, 6.295, 5.5], [-5.935, 8.39, 5.569], [-5.935, 4.195, 5.569], [-2.969, 8.39, 5.569], [-2.969, 4.195, 5.569], [-0.002, 8.39, 5.569], [-0.002, 4.195, 5.569], [-4.452, 0.0, 6.916], [-4.452, 4.196, 6.916], [-1.485, 0.0, 6.916], [-1.485, 4.196, 6.916], [-7.418, 0.0, 6.916], [-7.418, 4.196, 6.916], [-4.451, 2.097, 6.87], [-4.451, 6.293, 6.87], [-1.484, 2.097, 6.87], [-1.484, 6.293, 6.87], [-7.417, 2.097, 6.87], [-7.417, 6.293, 6.87], [-5.933, 2.098, 8.44], [-5.933, 6.293, 8.44], [-2.966, 2.098, 8.44], [-2.966, 6.293, 8.44], [0.0, 2.098, 8.44], [0.0, 6.293, 8.44], [-5.933, 0.0, 8.44], [-5.933, 4.195, 8.44], [-2.966, 0.0, 8.44], [-2.966, 4.195, 8.44], [0.0, 0.0, 8.44], [0.0, 4.195, 8.44], [-4.445, 0.0, 9.899], [-4.442, 4.195, 9.895], [-1.483, 0.0, 9.925], [-1.483, 4.195, 9.906], [-7.419, 0.0, 9.897], [-7.421, 4.195, 9.892], [-4.446, 2.102, 9.881], [-4.446, 6.289, 9.881], [-1.482, 2.091, 9.888], [-1.482, 6.299, 9.888], [-7.418, 2.102, 9.88], [-7.418, 6.289, 9.88], [-5.93, 2.105, 11.396], [-5.93, 6.285, 11.396], [-2.962, 2.084, 11.43], [-2.962, 6.306, 11.429], [-0.002, 2.085, 11.428], [-0.002, 6.306, 11.427], [-5.932, 8.39, 11.363], [-5.931, 4.195, 11.41], [-2.977, 8.391, 11.457], [-2.952, 4.196, 11.433], [0.013, 8.391, 11.454], [-0.006, 4.195, 11.432], [-4.521, -0.0, 12.798], [-4.446, 4.195, 12.773], [-1.48, -0.0, 12.868], [-1.477, 4.197, 12.824], [-7.346, -0.0, 12.789], [-7.411, 4.195, 12.769], [-4.456, 2.138, 12.795], [-4.455, 6.252, 12.796], [-1.48, 2.127, 12.81], [-1.48, 6.266, 12.809], [-7.406, 2.142, 12.793], [-7.406, 6.248, 12.793], [-10.421, 13.895, 15.374], [-14.858, 14.081, 15.325], [-10.422, 11.255, 15.381], [-14.858, 11.077, 15.326], [-10.391, 8.389, 14.858], [-14.844, 8.391, 14.322], [-12.713, 12.578, 15.18], [-17.003, 12.578, 15.217], [-12.601, 9.777, 15.363], [-17.08, 9.778, 15.352], [-12.597, 15.38, 15.363], [-17.084, 15.378, 15.35], [-12.404, 13.924, 17.527], [-16.858, 13.959, 17.54], [-12.403, 11.23, 17.526], [-16.858, 11.196, 17.54], [-12.422, 8.382, 17.618], [-16.864, 8.381, 17.609], [-10.152, 12.578, 17.624], [-14.638, 12.577, 17.543], [-10.195, 9.753, 17.509], [-14.632, 9.761, 17.561], [-10.197, 15.4, 17.506], [-14.632, 15.393, 17.561], [-9.892, 13.975, 19.81], [-14.342, 13.975, 19.81], [-9.892, 11.178, 19.81], [-14.342, 11.178, 19.81], [-9.892, 8.382, 19.81], [-14.342, 8.382, 19.81], [-12.117, 12.577, 19.81], [-16.567, 12.577, 19.81], [-12.117, 9.78, 19.81], [-16.567, 9.78, 19.81], [-12.117, 15.374, 19.81], [-16.567, 15.374, 19.81], [-11.643, 13.975, 22.026], [-16.092, 13.975, 22.026], [-11.643, 11.178, 22.026], [-16.092, 11.178, 22.026], [-11.643, 8.382, 22.026], [-16.092, 8.382, 22.026], [-9.418, 12.577, 22.026], [-13.868, 12.577, 22.026], [-9.418, 9.78, 22.026], [-13.868, 9.78, 22.026], [-9.418, 15.374, 22.026], [-13.868, 15.374, 22.026]]}, "notes_on_the_results": {"warnings": ["The first layer has been pulled out of shape. For 1 of its 6 Cu, the nearest atom of the film's other layers is 3.52 Å away, against 2.66 Å as it was laid. Parting the film just behind that layer wasn't calculated."]}, "run_times": ["search of a film's placings with PET-MAD (120 atoms): 67 s on 16 vCPUs (AMD EPYC).", "r²SCAN+rVV10 relaxation of a slab, 5 runs (48 to 120 atoms): 44 to 399 s each on 16 vCPUs (AMD EPYC).", "r²SCAN+rVV10 levels of a slab (120 atoms): 72 s on 16 vCPUs (AMD EPYC)."]}